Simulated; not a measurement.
{"formula": "CaAgPaS4", "space_group": "Imma", "property": "effective masses", "method": {"name": "r²SCAN+rVV10 without spin–orbit coupling or phonons, as the bare bands' conductivity masses, averaged over each edge's carriers at 300 K", "program": "The DFT code and BoltzTraP2 26.3.1"}, "notes": ["A carrier's mass is the harmonic mean over directions.", "The distance to the next band is the least at one k-point, among the states within 0.1 eV of the edge.", "Values are capped at 50 mₑ. A heavier mass is only rough, and the interpolation's noise can make it far too light.", "In reality an actinide's 5f bands are much changed by spin–orbit coupling and by correlation, which are left out, so the figures for any edge that is made of them are only a rough guide.", "Coordinates of k are in the reciprocal axes of the conventional cell.", "The remaining notes are on the crystal's structure and ground state.", "Few compounds of Pa have been made, so a missing competing phase is likelier than usual.", "r²SCAN+rVV10 puts Cu's and Ag's filled d levels too high, so such a compound's gap is typically 0.6 to 1.1 eV too narrow, and can close.", "With spin–orbit coupling a gap in r²SCAN+rVV10 is usually too narrow, so it needn't be nearer the real one than the gap without."], "caution": "Some of these results are doubtful; see the notes after them.", "structure": {"cell": {"a": 7.762, "b": 8.136, "c": 11.2}, "sites": [["Ag", "4e", 0, 0.25, 0.6397], ["Ca", "4c", 0.25, 0.25, 0.25], ["Pa", "4a", 0, 0, 0], ["S", "8h", 0, 0.0062, 0.2302], ["S", "8i", 0.2285, 0.25, 0.9982]], "relaxed_in": "r²SCAN+rVV10", "starting_structure": "a calculated one from the Alexandria database"}, "values": {"electron_mass_mₑ": 4.7, "electron_masses_by_direction_mₑ": {"along a": 3.0, "along b": 3.5, "along c": "over 50"}, "electron_density_of_states_mass_mₑ": 6.5, "effective_density_of_conduction_states_at_300_K_per_cm3": 4.1e+20, "conduction_bottom_at": "Γ", "distance_to_the_next_conduction_band_eV": 0.05, "hole_mass_mₑ": 3.0, "hole_masses_by_direction_mₑ": {"along b": 2.5, "along a": 3.2, "along c": 3.6}, "hole_density_of_states_mass_mₑ": 4.8, "effective_density_of_valence_states_at_300_K_per_cm3": 2.6e+20, "valence_top_at": "zone-boundary point k = (0, 0.5, 0.5)", "distance_to_the_next_valence_band_eV": 0.0}, "ground_state": {"method": "r²SCAN+rVV10", "program": "dft", "energy_above_hull_meV_per_atom": 40, "magnetic_order": "none"}, "notes_on_the_results": {"notes": ["Electrons, whose edge lies at Γ: 2.98 mₑ along a, 3.47 along b and 84 along c, with a harmonic mean of 4.72. Their density-of-states mass, with all bands and valleys, is 6.49 mₑ. At the edge's own wavevector, the next band lies 0.18 eV higher. Among the states within 0.1 eV of the edge, that vertical distance falls to about 0.05 eV."], "on_the_method": {"known_error": "We have no test on bands as narrow as its electrons' and holes', whose masses depend strongly on the functional, and whose real carriers often hop as small polarons."}}, "run_times": {"this_property": ["r²SCAN+rVV10 single point with band energies, 5 runs (14 atoms, 3×3×3 k-mesh): from 7 s (bands at 30 k-points) to 23 s (bands at 320 k-points) on 16 vCPUs (AMD EPYC), summing to 76 s.", "BoltzTraP2, band interpolation and Boltzmann transport (14 atoms, 14 bands, 450 irreducible k-points): 6 s on 4 vCPUs (Intel Xeon).", "Together these used 21 vCPU-minutes."]}}